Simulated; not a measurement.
{"formula": "Cs2TlAgBr6", "space_group": "Fm-3m", "property": "relaxed structure and ground state", "method": {"name": "B3LYP", "program": "dft", "in_general": "The crystal is relaxed with density functional theory in a plane-wave PAW code, using B3LYP, a hybrid functional that was fitted to molecules, with a fifth of exact exchange, with spin. DFT starts from a learned potential's guess (PET-MAD or PET-OMat) where that lies near the starting structure, and from the starting structure too where the guess goes far. A few collinear magnetic orders are tried wherever a moment survives, and the relaxation keeps the starting symmetry unless such an order lowers it. All this is at 0 K, for perfectly ordered crystals, without zero-point energy, spin–orbit coupling, a Hubbard U or long-range dispersion forces. Here r²SCAN relaxes each crystal first and searches its magnetic orders. B3LYP then relaxes it again on a coarser k-mesh, and its energy is corrected to the usual mesh by the change that r²SCAN shows between the two. In HSE06, where we tested it, that leaves an error of about 2 meV per atom in an insulator, and up to 20 in a metal. Where both functionals give a crystal no moments and a gap of over 0.15 eV, and r²SCAN shows that the coarser mesh displaces its structure, that is corrected in the same way.", "caveats": ["Spin–orbit coupling, which is left out, may narrow or close this gap. In our tests on 202 insulators with thallium, pooled over methods from PBE and r²SCAN to hybrids and G₀W₀, it took 0.15 eV off the gap in the median, and up to 1.0."]}, "values": {"volume_Å3_per_atom": 37.78, "density_g_per_cm3": 4.65, "formation_energy_eV_per_atom": -1.163, "band_gap_eV": 0.4, "least_direct_gap_eV": 0.4, "magnetic_order": "none"}, "structure": {"cell": {"a": 11.476}, "sites": [["Cs", "8c", 0.25, 0.25, 0.25], ["Tl", "4a", 0, 0, 0], ["Ag", "4b", 0.5, 0.5, 0.5], ["Br", "24e", 0.2461, 0, 0]], "relaxed_in": "B3LYP", "starting_structure": "a calculated one from the Materials Project", "before_relaxation": {"space_group": "Fm-3m", "cell": {"a": 11.148}, "sites": [["Cs", "8c", 0.25, 0.25, 0.25], ["Tl", "4a", 0, 0, 0], ["Ag", "4b", 0.5, 0.5, 0.5], ["Br", "24e", 0.2515, 0, 0]]}}, "notes_on_the_results": {"notes": ["Relaxed Cs₂TlAgBr₆: space group Fm-3m, 10 atoms in the primitive cell, 37.78 Å³ per atom, 4.65 g/cm³", "Neighbours: Cs has 12 Br at 4.06 Å [CsBr₁₂ cuboctahedron]. Tl has 6 Br at 2.82 Å [TlBr₆ octahedron]. Ag has 6 Br at 2.91 Å [AgBr₆ octahedron]. Br has 1 Tl at 2.82 Å, 1 Ag at 2.91 Å (Tl–Br–Ag 180°) and 4 Cs at 4.06 Å.", "Formation energy: −1.163 eV per atom, from bcc Cs (space group Im-3m), hcp Tl (space group P6_3/mmc), fcc Ag (space group Fm-3m) and solid Br₂ (space group Cmce).", "Magnetism: no moments. No lower state with moments came from a search in r²SCAN, or from a start with high spins in B3LYP.", "r²SCAN had relaxed the crystal to 34.70 Å³ per atom.", "Band gap (B3LYP): 0.40 eV, direct, at Γ. Spin–orbit coupling, which is left out, may narrow or close this gap. In our tests on 202 insulators with thallium, pooled over methods from PBE and r²SCAN to hybrids and G₀W₀, it took 0.15 eV off the gap in the median, and up to 1.0. On this structure r²SCAN has no gap."]}, "run_times": {"this_calculation": ["r²SCAN single point, 7 runs (10 atoms): from 4 s (4×4×4 k-mesh, light settings) to 7 s (7×7×7 k-mesh) on 4 vCPUs (AMD EPYC), summing to 36 s.", "r²SCAN relaxation (10 atoms, 5×5×5 k-mesh, 4 steps): 7 s on 4 vCPUs (AMD EPYC).", "B3LYP single point, 5 runs (10 atoms, 4×4×4 k-mesh): from 63 s to 1.9 min (spin-polarised) on 16 vCPUs, summing to 6.4 min.", "PBEsol+U single point (10 atoms, 2×2×2 k-mesh, spin-polarised): 5 s on 4 vCPUs (AMD EPYC).", "B3LYP relaxation (10 atoms, 4×4×4 k-mesh, 6 steps): 62 s on 16 vCPUs (AMD EPYC).", "r²SCAN single point with band energies, 3 runs (10 atoms, 5×5×5 k-mesh): from 6 s (bands at 7 k-points) to 8 s (bands at 29 k-points) on 4 vCPUs (AMD EPYC), summing to 21 s.", "r²SCAN single point with band energies (10 atoms, 5×5×5 k-mesh, bands at 97 k-points): 8 s on 16 vCPUs (AMD EPYC).", "B3LYP single point (10 atoms, 4×4×4 k-mesh): 51 s on 16 vCPUs (AMD EPYC).", "B3LYP single point with band energies, 3 runs (10 atoms, 4×4×4 k-mesh, bands at 2 k-points): 27 to 85 s each on 16 vCPUs (AMD EPYC), summing to 2.3 min.", "Together these used 2.9 vCPU-hours."]}}